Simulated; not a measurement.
{"formula": "Yb2Pd2Cd", "space_group": "P4/mbm", "property": "Bader charges", "method": {"name": "r²SCAN, with Bader's analysis of the density", "program": "our DFT code", "known_error": "In our tests on over 100 crystals, our DFT code's and VASP's mean charges of an element differed by 0.01 e in the median, and by about 0.3 e at most, in perchlorates, where our DFT code's match a calculation with all the electrons."}, "notes": ["A Bader charge is not an oxidation state: in a salt it's usually smaller, and in an alloy it also counts how the atoms share the space.", "Our own script averages the atoms' charges, and gives any maximum of the density on a bond between two like atoms of a non-metal or metalloid to those atoms.", "Electrons between the atoms, as in an electride, count as an atom's unless the density has a maximum there.", "The values leave out spin–orbit coupling.", "The remaining notes are on the crystal's structure and ground state.", "r²SCAN binds trivalent Yb too weakly, by about 0.6 eV for each Yb atom beyond its usual error, and divalent YbCl₂ by 0.4, in our tests against measurement. It also puts Yb's filled 4f levels too high, which narrows the gap of a compound of divalent Yb or closes it."], "caution": "The crystal's structure or ground state is in some doubt; see the notes after the results.", "structure": {"cell": {"a": 7.536, "c": 3.828}, "sites": [["Yb", "4g", 0.1684, 0.6684, 0], ["Pd", "4h", 0.3681, 0.8681, 0.5], ["Cd", "2b", 0, 0, 0.5]], "relaxed_in": "r²SCAN", "starting_structure": "a calculated one from the Materials Project"}, "values": {"mean_charges_e": {"Yb": 1.38, "Pd": -1.23, "Cd": -0.3}, "mean_basin_volumes_Å3": {"Yb": 16.4, "Pd": 25.0, "Cd": 25.7}}, "ground_state": {"method": "r²SCAN", "program": "our DFT code", "energy_above_hull_meV_per_atom": 5, "magnetic_order": "none", "kind_of_order_is_decided_in_this_method": false}, "notes_on_the_results": {"notes": ["The remaining notes are on the crystal's structure and ground state.", "The magnetic order is undecided, since the lowest states are too close to rank with confidence.", "Spin–orbit coupling takes the ground state's density of states at the Fermi level from 0.99 to 3.66 per eV per atom. So large a change may come from a sharp peak, and is then unreliable."]}, "run_times": {"this_property": ["Our DFT code, r²SCAN single point with Bader charges (10 atoms, 512 k-points): 65 s on 4 vCPUs (AMD EPYC)."]}}